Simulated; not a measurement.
{"formula": "TlAsF6", "space_group": "R-3", "property": "elastic stiffness", "method": {"name": "r²SCAN, from the stresses under strains of about 1% with the atoms relaxed, at 0 K", "program": "dft", "known_error": "In our tests of r²SCAN on semiconductors and insulators without moments, the bulk modulus was typically 6% from the measured one (167 crystals), and the shear modulus 4%, mostly too high (57)."}, "notes": ["The constants are the independent ones, in Voigt's notation, with x along a and y in the plane of a and b.", "The first three moduli are a polycrystal's, as Hill's means of Reuss's and Voigt's bounds, and they give the sound speeds and the Debye temperature. The hydrostatic bulk modulus is a single crystal's, in the limit of zero pressure. The minimum conductivity is Cahill's estimate of what vibrations alone would carry in the same solid fully disordered, at high temperature, and isn't the crystal's.", "An elastically stable crystal can still have unstable vibrations.", "The values leave out spin–orbit coupling.", "The remaining notes are on the crystal's structure and ground state.", "Without spin–orbit coupling, the gap in r²SCAN of a halide of Tl or Pb is typically about 10% too narrow.", "With spin–orbit coupling a gap in r²SCAN is usually too narrow, so it needn't be nearer the real one than the gap without."], "caution": "Some of these results are doubtful; see the notes after them.", "values": {"bulk_modulus_GPa": 20.2, "shear_modulus_GPa": 8.1, "young_modulus_GPa": 21.3, "poisson_ratio": 0.32, "elastically_stable": true, "elastic_constants_GPa": {"C11": 36.1, "C12": 12.6, "C13": 10.5, "C33": 42.2, "C44": 4.3, "C14": 1.7, "C15": -0.7}, "density_g_per_cm3": 5.39, "hydrostatic_bulk_modulus_GPa": 20.2, "bulk_modulus_bounds_GPa": [20.2, 20.2], "shear_modulus_bounds_GPa": [6.6, 9.5], "universal_anisotropy_index": 2.1, "bulk_over_shear_modulus": 2.5, "young_moduli_along_x_y_z_GPa": [29.2, 29.2, 37.7], "linear_compressibilities_along_x_y_z_per_TPa": [17.3, 17.3, 15.1], "longitudinal_sound_speed_km_per_s": 2.4, "transverse_sound_speed_km_per_s": 1.22, "mean_sound_speed_km_per_s": 1.37, "debye_temperature_K": 165, "minimum_lattice_thermal_conductivity_W_per_m_K": 0.44}, "structure": {"cell": {"a": 7.471, "c": 7.524}, "sites": [["Tl", "3a", 0, 0, 0], ["As", "3b", 0, 0, 0.5], ["F", "18f", 0.0585, 0.2118, 0.635]], "relaxed_in": "r²SCAN", "starting_structure": "a calculated one from the Materials Project"}, "ground_state": {"method": "r²SCAN", "program": "dft", "energy_above_hull_meV_per_atom": 0, "magnetic_order": "none"}, "notes_on_the_results": {"notes": ["The crystal is so anisotropic that its polycrystal's shear modulus, and what follows from that, is only a rough guide."]}, "run_times": {"this_property": ["r²SCAN relaxation in a fixed cell for the elastic constants, 4 runs (8 atoms, 160 k-points, 5 steps): 11 to 15 s each on 16 vCPUs (AMD EPYC), summing to 51 s.", "r²SCAN relaxation in a fixed cell for the elastic constants (8 atoms, 160 k-points, 1 step): 7 s on 4 vCPUs (AMD EPYC).", "Together these used 14 vCPU-minutes."]}}